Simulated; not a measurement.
{"formula": "Rb4AuO", "space_group": "Cmcm", "property": "relaxed structure and formation energy", "method": {"name": "r²SCAN+rVV10", "program": "our DFT code", "known_error": "On layered crystals in our tests, it missed measured formation enthalpies by 0.08 eV per atom and volumes by 1.9% on average. Its competing phases and elements may have used any of our builds. Put on one zero, their energies agreed within 0.13 meV per atom in nine of ten, but about one magnetic run in fifty ended in another state."}, "notes": ["The values with spin–orbit coupling rest on a further run, with no atom moved. All the others leave it out. In our tests on six compounds, our DFT code and VASP differed by 0.01 eV per atom on average in the coupling's effect on the formation energy.", "The hull is built from a list of measured and predicted phases of these elements, in the same method. Most of those were relaxed by a learned potential and then loosely by DFT, which in a few left the potential's cell as it was.", "In our tests the cohesive energies of 22 transition metals missed by 0.4 eV per atom on average, and a compound carries its elements' errors in proportion.", "The states at the Fermi level are averaged over about 0.1 eV.", "A label such as Rb1 counts that element's sites, in the structure's order.", "The formation energy is relative to bcc Rb, fcc Au and O₂ molecules.", "Our list of phases has no other structure of this formula, so none was compared."], "values": {"formation_energy_eV_per_atom": -0.637, "energy_above_hull_meV_per_atom": 18, "cohesive_energy_eV_per_atom": 2.3, "band_gap_eV": 0.0, "states_at_fermi_level_per_eV_per_atom": 0.2, "unenhanced_sommerfeld_coefficient_mJ_per_K2_per_mol_of_atoms": 0.47, "density_g_per_cm3": 3.77, "volume_Å3_per_atom": 40.77, "magnetic_order": "none", "formation_energy_with_spin_orbit_eV_per_atom": -0.618, "band_gap_with_spin_orbit_eV": 0.0, "states_at_fermi_level_with_spin_orbit_per_eV_per_atom": 0.21, "dimensions_of_bonding": 2, "is_polar": false, "nearest_neighbours_Å": {"Rb–O": 2.6, "Rb–Au": 3.58}, "neighbours": {"Rb1": "2 O at 2.84 Å (180° apart), 8 Rb (4 at 3.73, 2 at 3.81 and 2 at 3.82 Å) and 4 Au at 3.78 Å", "Rb2": "2 O at 2.72 Å (165° apart), 3 Au (1 at 3.58 and 2 at 3.82 Å) and 4 Rb at 3.73 Å", "Rb3": "1 O at 2.60 Å, 5 Rb at 3.74 to 3.92 Å and 2 Au at 3.83 Å", "Au": "11 Rb at 3.58 to 3.83 Å", "O": "6 Rb (2 at 2.60, 2 at 2.72 and 2 at 2.84 Å) [ORb₆ octahedron, angles 84 to 97°]"}, "lowest_mixture_of_other_formulas": [{"formula": "Rb5Au3", "space_group": "P4/ncc", "share_of_atoms": 0.444, "formation_energy_eV_per_atom": -0.208, "structure_is_from": "Alexandria"}, {"formula": "Rb2O", "space_group": "Fm-3m", "share_of_atoms": 0.433, "formation_energy_eV_per_atom": -1.123, "structure_is_from": "the Materials Project"}, {"formula": "Rb9O2", "space_group": "P2_1/m", "share_of_atoms": 0.122, "formation_energy_eV_per_atom": -0.624, "structure_is_from": "the Materials Project"}], "energy_above_that_mixture_meV_per_atom": 18}, "structure": {"cell": {"a": 5.386, "b": 23.783, "c": 7.639}, "sites": [["Rb", "4a", 0, 0, 0], ["Rb", "4c", 0, 0.4269, 0.25], ["Rb", "8f", 0, 0.1603, 0.0053], ["Au", "4c", 0, 0.5773, 0.25], ["O", "4c", 0, 0.9118, 0.25]], "relaxed_in": "r²SCAN+rVV10", "before_relaxation": {"source": "a calculated one from the Alexandria database", "space_group": "Cmc2_1", "cell": {"a": 5.554, "b": 24.056, "c": 7.939}, "sites": [["Rb", "4a", 0, 0.0018, 0], ["Rb", "4a", 0, 0.1602, 0.491], ["Rb", "4a", 0, 0.1642, 0.9878], ["Rb", "4a", 0, 0.4244, 0.2454], ["Au", "4a", 0, 0.422, 0.7459], ["O", "4a", 0, 0.0892, 0.7448]]}}, "notes_on_the_results": {"notes": ["DFT reaches this structure both by itself and after a learned potential has taken the relaxation's first steps. No distortion of lower symmetry was looked for, except any that an order of spins or orbitals brings, so the crystal may be unstable against one.", "The crystal's relaxation began in space group Cmc2_1 with 12 atoms in the primitive cell, and ended within 0.03 Å of the higher symmetry of space group Cmcm.", "The strongest bonds, judged by their lengths, form layers, and the shortest contact between those is Rb–Rb at 5.05 Å.", "The relaxed crystal is itself among the listed phases, one from Alexandria.", "No moments survive from a start with parallel spins.", "Its electrons could fill whole bands, but these overlap the next by at least 0.98 eV."]}, "run_times": {"relaxation_and_ground_state": ["The learned potential PET-MAD, first guess at the structure, which DFT may not use (12 atoms): 11 s on 4 vCPUs (Intel Xeon).", "Our DFT code, r²SCAN+rVV10 single point, 4 runs (12 atoms): from 25 s (80 k-points, light settings) to 53 s (80 k-points, spin-polarised, light settings) on 4 vCPUs (Intel Xeon), summing to 2.8 min.", "Our DFT code, r²SCAN+rVV10 relaxation, 3 runs (12 atoms): from 14 s (36 k-points, 5 steps) to 52 s (216 k-points, 3 steps) on 16 vCPUs, summing to 87 s.", "Our DFT code, r²SCAN+rVV10 single point with band energies (12 atoms, 135 k-points, bands at 118 k-points): 4 s on one H100 GPU.", "Our DFT code, r²SCAN+rVV10 single point with density of states (12 atoms, 36 k-points, 288-point k-mesh for the density of states): 9 s on 16 vCPUs (AMD EPYC).", "Our DFT code, r²SCAN+rVV10+SOC single point with density of states (12 atoms, 36 k-points, 288-point k-mesh for the density of states): 29 s on 16 vCPUs (AMD EPYC).", "Together these used 45 vCPU-minutes and 4 s of an H100."]}}